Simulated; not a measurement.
{"formula": "Zr2Al4C5", "space_group": "R-3m", "property": "orbital make-up of the electronic states", "method": {"name": "r²SCAN, with Löwdin's projections of the states", "program": "our DFT code", "known_error": "In our tests on 61 crystals, our DFT code and VASP agreed within 0.05 eV on a centre and 1 point on a share nine times in ten, but another choice of orbitals often changes a share by 10 to 60% of itself, and typically moves a centre by 0.1 eV, or by 0.3 for an early metal's d and 0.7 for a metal's p."}, "notes": ["Our DFT code projects the states on free atoms' orbitals, made orthogonal by Löwdin's method, and our own script averages over energy, so counts and shares are approximate.", "A shell's centre is the mean energy of the middle 80% of its filled states, over all its element's atoms, and its marks are the means around their 10% and 90% points. Its count includes its share of the bonds, so a formally empty shell has one too.", "Energies are from the Fermi level, and states are counted down to −17 eV. A shell may have gaps between its marks, so its centre is a mean and needn't be a level. Weight in a distant band can pull a mark far out, and the centre too.", "Densities of states are of both spins, and are converged to about 5%, except beside narrow peaks and in dips. Those at the Fermi level are averaged over about 0.1 eV, so beside a steep edge they take in its tail.", "The rest of the states lies in shells that aren't named, such as most elements' outer s, or in no orbital, as between the atoms. Most metals' empty p shells aren't projected on, so their neighbours' counts and shares take in part of that weight.", "The remaining notes are on the crystal's structure and ground state.", "A measured crystal that otherwise matches it is reported with a distortion to a lower symmetry, which the calculated one lacks."], "structure": {"cell": {"a": 3.342, "c": 41.013}, "sites": [["Zr", "6c", 0, 0, 0.3665], ["Al", "6c", 0, 0, 0.0891], ["Al", "6c", 0, 0, 0.1891], ["C", "3a", 0, 0, 0], ["C", "6c", 0, 0, 0.1363], ["C", "6c", 0, 0, 0.2662]], "relaxed_in": "r²SCAN", "starting_structure": "a calculated one from the Materials Project"}, "values": {"filled_shells": {"Zr 4d": {"electrons_per_atom": 2.7, "centre_eV": null, "lower_mark_eV": null, "upper_mark_eV": -1.4}, "Al 3p": {"electrons_per_atom": 1.5, "centre_eV": null, "lower_mark_eV": null, "upper_mark_eV": -1.5}, "C 2p": {"electrons_per_atom": 3.7, "centre_eV": -2.76, "lower_mark_eV": -5.5, "upper_mark_eV": -0.8}}, "states_at_the_fermi_level_per_eV_per_atom": 0.17, "mean_states_per_eV_per_atom_in_ranges_from_the_fermi_level": {"−1.5 to 0 eV": 0.38, "−0.3 to 0 eV": 0.19, "0 to 0.3 eV": 0.11, "0 to 1.5 eV": 0.1}, "shares_at_the_fermi_level_percent": {"C 2p": 73, "Zr 4d": 19, "Al 3p": 3, "the rest": 5}, "states_at_the_fermi_level_per_eV_per_atom_of_its_element": {"Zr 4d": 0.18, "Al 3p": 0.016, "C 2p": 0.28}}, "ground_state": {"method": "r²SCAN", "program": "our DFT code", "energy_above_hull_meV_per_atom": 29, "magnetic_order": "none"}, "notes_on_the_results": {"notes": ["Part of Zr 4d lies far down, among the s bands, which pull its lower mark down to −9.5 eV, and can pull its centre too, which comes out at −3.64 eV, so neither is given as a value.", "Part of Al 3p lies far down, among the s bands, which pull its lower mark down to −11.8 eV, and can pull its centre too, which comes out at −6.08 eV, so neither is given as a value.", "Within 1.5 eV of the Fermi level the density of states, per eV and atom and averaged over about 0.1 eV, is highest (0.66) at −1.45 eV. Within 1.5 eV of the Fermi level it is lowest (0.071) at +0.35 eV."]}, "run_times": {"this_property": ["Our DFT code, r²SCAN single point with density of states (11 atoms, 12×12×12 k-mesh, 23×23×23 k-mesh for the density of states): 37 s on 16 vCPUs (AMD EPYC)."]}}